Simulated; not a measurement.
{"formula": "Ni2P", "space_group": "P-62m", "property": "relaxed structure and ground state", "method": {"name": "B3LYP", "program": "dft", "in_general": "The crystal is relaxed with density functional theory in a plane-wave PAW code, using B3LYP, a hybrid functional that was fitted to molecules, with a fifth of exact exchange, with spin. DFT starts from a learned potential's guess (PET-MAD or PET-OMat) where that lies near the starting structure, and from the starting structure too where the guess goes far. A few collinear magnetic orders are tried wherever a moment survives, and the relaxation keeps the starting symmetry unless such an order lowers it. All this is at 0 K, for perfectly ordered crystals, without zero-point energy, spin–orbit coupling, a Hubbard U or long-range dispersion forces. Here r²SCAN relaxes each crystal first and searches its magnetic orders. B3LYP then relaxes it again on a coarser k-mesh, and its energy is corrected to the usual mesh by the change that r²SCAN shows between the two. In HSE06, where we tested it, that leaves an error of about 2 meV per atom in an insulator, and up to 20 in a metal. Where both functionals give a crystal no moments and a gap of over 0.15 eV, and r²SCAN shows that the coarser mesh displaces its structure, that is corrected in the same way.", "caveats": ["Elemental Ni's magnetic order and energy are in doubt, since its d orbitals have several states. In our tests in HSE06, a ferromagnet of lower symmetry lay 0.05 eV per atom below the cubic one that was compared."]}, "notes": ["B3LYP began from r²SCAN's result, and ran on a coarser k-mesh. Its energy is corrected to the usual mesh by the change that r²SCAN shows between the two, which in a metal leaves it uncertain by 5 to 20 meV per atom.", "Elemental Ni's magnetic order and energy are in doubt, since its d orbitals have several states. In our tests in HSE06, a ferromagnet of lower symmetry lay 0.05 eV per atom below the cubic one that was compared."], "values": {"volume_Å3_per_atom": 11.28, "density_g_per_cm3": 7.28, "formation_energy_eV_per_atom": -0.398, "band_gap_eV": 0.0, "magnetic_order": "none"}, "structure": {"cell": {"a": 5.897, "c": 3.373}, "sites": [["Ni", "3f", 0.4079, 0, 0], ["Ni", "3g", 0.7417, 0, 0.5], ["P", "1a", 0, 0, 0], ["P", "2d", "1/3", "2/3", 0.5]], "relaxed_in": "B3LYP", "starting_structure": "a measured one from the Crystallography Open Database", "before_relaxation": {"space_group": "P-62m", "cell": {"a": 5.859, "c": 3.382}, "sites": [["Ni", "3f", 0.4043, 0, 0], ["Ni", "3g", 0.7425, 0, 0.5], ["P", "1a", 0, 0, 0], ["P", "2d", "1/3", "2/3", 0.5]]}}, "measured": ["Measured at an unlisted temperature: a = 5.859 Å and c = 3.382 Å (Arkiv foer Kemi 23, 335, 1965; COD 1537576). The relaxed volume is 1.0% larger. In the measured cell, the relaxed fractional coordinates put every atom within 0.03 Å of its measured place."], "notes_on_the_results": {"notes": ["Relaxed Ni₂P: space group P-62m, 9 atoms in the primitive cell, 11.28 Å³ per atom, 7.28 g/cm³", "Neighbours: Ni1 has 5 P (1 at 2.41 and 4 at 2.46 Å) and 6 Ni (2 at 2.59 and 4 at 2.70 Å). Ni2 has 4 P (2 at 2.22 and 2 at 2.27 Å) and 8 Ni (2 at 2.59, 2 at 2.64 and 4 at 2.70 Å) [NiP₄ tetrahedron, angles 96 to 115°]. P1 has 9 Ni (6 at 2.27 and 3 at 2.41 Å) [PNi₉ tricapped trigonal prism]. P2 has 9 Ni (3 at 2.22 and 6 at 2.46 Å) [PNi₉ tricapped trigonal prism].", "Formation energy: −0.398 eV per atom, from ferromagnetic fcc Ni (space group Fm-3m) and black P (space group Cmce; measured enthalpies usually start from red P or else from white P, which lies higher).", "Magnetism: no moments. No lower state with moments came from a search in r²SCAN, or from a start with high spins in B3LYP.", "r²SCAN had relaxed the crystal to 10.89 Å³ per atom.", "Band gap (B3LYP): none, so it is a metal."]}, "run_times": {"this_calculation": ["r²SCAN single point, 12 runs (9 atoms): from 5 s (200 k-points) to 27 s (396 k-points, spin-polarised, light settings) on 4 vCPUs, summing to 2.8 min.", "r²SCAN single point, 2 runs (18 atoms, spin-polarised, light settings): 10 s (198 k-points) and 26 s (6×6×6 k-mesh) on 16 vCPUs.", "r²SCAN relaxation (9 atoms, 539 k-points, 6 steps): 27 s on 4 vCPUs (Intel Xeon Platinum 8259CL).", "B3LYP single point, 3 runs (9 atoms, 200 k-points): from 93 s to 2.3 min (spin-polarised) on 16 vCPUs, summing to 6.1 min.", "B3LYP relaxation (9 atoms, 200 k-points, 6 steps): 3.3 min on 16 vCPUs (AMD EPYC).", "Together these used 2.9 vCPU-hours."]}}